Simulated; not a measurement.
{"formula": "ReO3F", "space_group": "P2/c", "property": "electric field gradients and quadrupole couplings", "method": {"name": "r²SCAN+rVV10", "program": "dft", "known_error": "In our tests on 74 crystals, 83 quadrupole couplings of various elements lay typically 10% from the measured ones, and within 25% four times in five, though small ones can be far off."}, "notes": ["The gradients are for atoms at rest. Vzz is the tensor's principal value of largest size. A coupling is the size of eQVzz/h, for the isotope's tabulated quadrupole moment Q (Stone, IAEA, INDC(NDS)-0833, 2021). A site's number counts its element's sites in the structure's order. The gradients are calculated with harder PAW data than usual, which can change the gradients at elements other than Re by about a tenth.", "Spin–orbit coupling is left out, which can move the gradients at and beside Re. In our tests it moved some heavy elements' by next to nothing, and Bi's in Bi₂Se₃ by over half.", "The remaining notes are on the crystal's structure and ground state.", "The gap in r²SCAN+rVV10 is typically 20 to 30% too narrow, by our tests."], "values": {"sites": {"Re1": {"Vzz_1e21_V_per_m2": 16.1, "asymmetry": 0.44, "Vzz_axis": "along b", "isotope": "187Re", "quadrupole_coupling_size_MHz": 756, "highest_NQR_line_MHz": 219}, "Re2": {"Vzz_1e21_V_per_m2": 16.5, "asymmetry": 0.43, "Vzz_axis": "at 52° to its shortest bond (to O)", "isotope": "187Re", "quadrupole_coupling_size_MHz": 772, "highest_NQR_line_MHz": 224}, "O1": {"Vzz_1e21_V_per_m2": 6.71, "asymmetry": 0.61, "isotope": "17O", "quadrupole_coupling_size_MHz": 4.16, "highest_NQR_line_MHz": 1.17}, "O2": {"Vzz_1e21_V_per_m2": 5.6, "asymmetry": 0.05, "isotope": "17O", "quadrupole_coupling_size_MHz": 3.46, "highest_NQR_line_MHz": 1.04}, "O3": {"Vzz_1e21_V_per_m2": 6.61, "asymmetry": 0.63, "isotope": "17O", "quadrupole_coupling_size_MHz": 4.09, "highest_NQR_line_MHz": 1.15}, "O4": {"Vzz_1e21_V_per_m2": 5.68, "asymmetry": 0.06, "isotope": "17O", "quadrupole_coupling_size_MHz": 3.51, "highest_NQR_line_MHz": 1.05}, "O5": {"Vzz_1e21_V_per_m2": 5.73, "asymmetry": 0.06, "isotope": "17O", "quadrupole_coupling_size_MHz": 3.55, "highest_NQR_line_MHz": 1.06}, "F1": {"Vzz_1e21_V_per_m2": -8.26, "asymmetry": 0.69}, "F2": {"Vzz_1e21_V_per_m2": -8.17, "asymmetry": 0.71}}}, "structure": {"cell": {"a": 6.741, "b": 5.906, "c": 10.182, "beta": 90.05}, "sites": [["Re", "2e", 0, 0.0553, 0.25], ["Re", "4g", 0.3344, 0.2834, 0.8644], ["O", "2f", 0.5, 0.5507, 0.25], ["O", "4g", 0.1494, 0.2298, 0.1652], ["O", "4g", 0.1655, 0.032, 0.8908], ["O", "4g", 0.1881, 0.4993, 0.9107], ["O", "4g", 0.485, 0.2412, 0.9937], ["F", "2f", 0.5, 0.9553, 0.25], ["F", "4g", 0.1669, 0.234, 0.6877]], "relaxed_in": "r²SCAN+rVV10", "starting_structure": "a calculated one from the Materials Project"}, "ground_state": {"method": "r²SCAN+rVV10", "program": "dft", "energy_above_hull_meV_per_atom": 0, "magnetic_order": "none"}, "notes_on_the_results": {"notes": ["By Löwdin's projections, Re1's d orbitals hold 4.49 electrons, and dxy + dx²−y² − (dxz + dyz)/2 − dz² is +0.01, with z along the axis of Vzz; Re2's d orbitals hold 4.49 electrons, and dxy + dx²−y² − (dxz + dyz)/2 − dz² is +0.01, with z along the axis of Vzz. These counts move charge from anions to cations, so they compare only between sites with like neighbours, and to about 0.03 electron. A positive imbalance makes Vzz more positive, but uneven p orbitals, which aren't counted, often outweigh it."]}, "run_times": {"this_property": ["r²SCAN+rVV10 single point with electric field gradients (30 atoms, 96 k-points, 800 eV cutoff): 60 s on 16 vCPUs (AMD EPYC).", "r²SCAN+rVV10 single point (30 atoms, 96 k-points): 32 s on 16 vCPUs (AMD EPYC).", "Together these used 25 vCPU-minutes."]}}